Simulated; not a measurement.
{"material": "amorphous SiO₂/largely crystalline HfO₂ with an oxide layer of 75% Pb and 25% Sc", "family": "dipole layers between amorphous silica and largely crystalline hafnia", "design": {"dopant": "Sc", "codopant": "Pb", "share": 75}, "added_cations_1e14_per_cm2": {"Pb": 5.44, "Sc": 1.81}, "method": "Learned potentials made this structure. NEP89 quenched the two films, and PET-MAD relaxed them, and then, with every mass set to 25 u, melted the middle of the stack at 5000 K, held it at 3200 K for 4.5 ps, cooled it to 1400 K in 9 ps and then to 100 K, and relaxed it. r²SCAN at 500 eV (PAW, Γ point, dipole correction) then relaxed it for up to 12 steps, towards 0.12 eV/Å. Atoms tagged 0 stayed where the potentials put them, and those tagged 2 moved as one body. The undoped stacks' and crystalline oxides' values were calculated beforehand in the DFT code, with the same PAW files. A threshold shift is the vacuum step of a blank, which is the same stack with a layer of HfO₂, less this stack's.", "check_against_measurements": "This method missed its check: for six elements, differences between mean shifts were 0.32 V off, where 0.25 was allowed and predicting no change gives 0.44. That supports a large change's direction, and not its size. The other quantities are unchecked. No measured shift was compared for Pb. Measured with Sc alone, in other stacks: −0.05 V for a whole film of its oxide, with fixed charge taken out (Adachi et al., ECS Transactions 11(4), 157, 2007).", "limits": "There is no silicon channel, gate metal or fixed charge, and the layer was put at the interface by hand. The potentials have no explicit long-range electrostatics. PET-MAD's energies favour large dipoles more than r²SCAN's do, so it probably exaggerates differences between layers. The slab's free faces can set its gap. The melt's height is fixed by an assumed volume for each oxide, which the added thickness mostly repeats.", "note": "This is one small glass. Its step scatters from glass to glass by 0.6 to 1.2 V, depending on the layer, so only the mean of many is a prediction. A state's shares are as the DFT code divides it among the atoms, and another division would give other shares.", "zero_of_the_shifts": "The blank only adds HfO₂ to HfO₂, which should shift nothing, yet its vacuum step lies 0.26 ± 0.05 V from that of the stack with no layer, for an unknown cause. So the zero of these shifts is unsure by about that much, and those from the blank were mostly more negative than the measured ones.", "threshold_shift_of_all_cells_V": {"mean": -0.781, "standard_error": 0.069, "cells": 127, "mean_from_the_stack_with_no_layer": -0.507}, "r2SCAN": {"vacuum_step_hafnia_less_silica_eV": -0.095, "slab_gap_eV": 3.398, "highest_filled_state_shares": {"O": 0.8, "Si": 0.0, "Hf": 0.04, "Pb": 0.16, "Sc": 0.0}, "lowest_empty_state_shares": {"O": 0.35, "Si": 0.0, "Hf": 0.04, "Pb": 0.53, "Sc": 0.07}, "threshold_shift_V": -0.702, "largest_force_left_eV_per_angstrom": 0.101, "dopants": {"Pb": {"effective_coordination_number": 4.12, "oxygen_bond_angstrom": 2.365, "share_of_its_oxygens_on_Si": 0.1, "share_of_its_oxygens_on_Hf": 0.9}, "Sc": {"effective_coordination_number": 3.97, "oxygen_bond_angstrom": 1.999, "share_of_its_oxygens_on_Si": 0.38, "share_of_its_oxygens_on_Hf": 0.62}}, "Si_O_Si_bridges": 46, "oxygens_on_one_Si": 4, "O_O_bonds": 0}, "structure_from_the_learned_potentials": {"cell_angstrom": [10.5, 10.5, 29.0], "elements": "O Si O O Si O O O Si O O O Si Si O O Si O O Si Si Si O O O O O O O Si Si O O Si O Si Si O Si O O O O O O O Si O O Si O Si O Si O Si O O O Si O O O Si O O Si Si O O O O O O Hf O O Hf O Hf O Hf O O Hf O O O O O O Hf O O Hf Hf O O Hf O Hf O O O O O O Hf Hf Hf O Hf O Hf Hf O Hf O O O O Hf O O O Hf Hf O O Hf O O O Hf O O Hf O O O Hf O O O Pb O Pb Pb Pb O O O O Sc O O Pb Pb O Sc O", "tags": "11101001111001111000000001101101110011010000100011111010011010010000101122212222121121212211212111112211211111222112112211221221122212111222122111111111111111111", "positions_angstrom": [[0.831, 9.205, 11.676], [10.309, 10.399, 11.124], [5.97, 6.185, 8.976], [5.727, 4.44, 7.197], [4.081, 8.413, 11.457], [9.86, 3.636, 5.798], [4.069, 10.345, 7.536], [7.483, 7.897, 10.328], [1.631, 2.783, 13.444], [7.001, 4.021, 9.668], [5.516, 8.115, 12.179], [3.89, 1.062, 5.194], [5.192, 7.603, 5.982], [6.218, 1.226, 10.778], [0.942, 4.902, 9.93], [3.264, 5.71, 8.994], [1.686, 6.068, 9.084], [2.062, 2.992, 5.546], [9.553, 6.292, 5.956], [6.739, 4.906, 8.355], [4.602, 10.347, 5.991], [10.162, 10.208, 6.424], [0.714, 2.523, 7.734], [4.682, 3.587, 5.11], [3.867, 2.398, 7.452], [9.573, 0.48, 12.413], [1.072, 3.973, 12.445], [0.279, 1.008, 5.626], [9.04, 2.478, 9.118], [8.449, 8.622, 9.242], [3.622, 2.554, 5.833], [1.496, 7.483, 9.855], [4.948, 1.703, 11.674], [6.978, 8.717, 11.655], [6.201, 0.14, 6.159], [4.479, 6.776, 8.825], [1.337, 7.679, 11.442], [0.443, 1.098, 10.196], [4.22, 1.172, 8.478], [3.203, 1.21, 9.771], [7.399, 4.626, 5.222], [4.439, 8.884, 5.284], [8.222, 4.952, 7.669], [5.248, 6.187, 5.187], [5.71, 1.284, 9.207], [1.017, 6.368, 7.663], [5.783, 4.693, 5.605], [9.318, 7.638, 8.291], [0.337, 6.462, 11.95], [0.259, 4.874, 11.411], [3.642, 9.955, 11.66], [3.474, 1.055, 11.394], [2.418, 1.729, 12.414], [8.778, 4.847, 6.122], [6.646, 10.231, 11.188], [7.301, 9.563, 6.661], [8.658, 9.953, 5.882], [0.369, 2.111, 14.204], [2.831, 7.564, 12.115], [10.303, 7.266, 7.047], [7.504, 2.146, 11.222], [10.142, 0.188, 7.978], [4.367, 7.405, 7.352], [8.268, 3.259, 10.307], [7.586, 9.566, 8.264], [0.325, 8.695, 6.393], [10.347, 1.604, 8.745], [0.586, 2.57, 6.118], [9.25, 4.23, 11.196], [6.732, 8.081, 6.259], [9.341, 9.557, 10.173], [4.284, 7.973, 9.912], [8.797, 9.356, 21.876], [5.298, 6.633, 22.075], [1.799, 8.108, 23.461], [7.026, 7.922, 20.079], [3.54, 1.712, 23.885], [0.045, 0.271, 22.355], [5.291, 4.104, 21.878], [0.045, 5.52, 22.362], [0.027, 8.07, 19.607], [5.3, 8.107, 23.465], [0.026, 2.675, 19.968], [1.342, 2.626, 17.746], [7.046, 0.269, 22.362], [8.809, 7.835, 15.484], [7.044, 1.709, 23.89], [1.502, 10.468, 18.216], [0.048, 9.403, 23.828], [1.796, 6.633, 22.073], [8.022, 8.54, 12.858], [8.882, 3.975, 19.843], [1.794, 1.384, 22.069], [5.663, 2.524, 18.052], [8.792, 2.856, 23.466], [1.867, 9.083, 19.671], [5.254, 5.132, 18.347], [8.828, 0.023, 18.162], [8.573, 4.117, 16.491], [2.531, 3.412, 14.637], [1.792, 2.855, 23.462], [7.051, 9.403, 23.838], [8.737, 5.291, 18.31], [7.983, 3.07, 14.954], [3.547, 6.963, 23.885], [6.151, 10.181, 17.821], [3.481, 5.211, 20.24], [5.28, 3.717, 19.784], [0.01, 1.229, 18.575], [3.559, 6.479, 18.57], [0.044, 1.708, 23.886], [3.546, 5.52, 22.36], [8.797, 6.634, 22.074], [7.149, 1.327, 18.632], [1.733, 3.927, 19.724], [8.795, 1.386, 22.073], [7.662, 9.279, 16.483], [3.772, 6.202, 16.329], [3.55, 9.406, 23.836], [0.049, 6.961, 23.889], [7.137, 2.722, 20.109], [8.791, 9.075, 19.767], [5.303, 9.354, 21.88], [5.296, 1.382, 22.076], [7.035, 5.24, 20.224], [8.799, 8.107, 23.463], [7.045, 5.519, 22.363], [0.077, 5.166, 20.266], [6.194, 8.419, 15.444], [3.545, 0.27, 22.359], [7.035, 4.152, 23.839], [1.802, 9.354, 21.875], [3.613, 7.922, 20.082], [5.292, 2.857, 23.464], [7.027, 0.022, 20.224], [8.754, 2.632, 17.97], [5.332, 9.095, 19.718], [8.786, 4.106, 21.881], [7.05, 6.959, 23.89], [1.792, 4.104, 21.879], [6.968, 6.448, 18.566], [0.038, 4.151, 23.836], [3.541, 4.154, 23.836], [3.683, 10.441, 19.973], [3.507, 1.213, 17.965], [2.245, 7.928, 17.992], [0.044, 6.95, 17.537], [4.021, 8.339, 15.941], [5.099, 4.406, 16.099], [1.992, 5.121, 18.078], [7.068, 5.514, 16.442], [10.336, 4.725, 15.962], [5.265, 7.696, 18.145], [8.983, 1.655, 14.013], [8.599, 0.106, 15.241], [10.438, 0.031, 20.251], [7.249, 6.795, 14.284], [9.968, 9.098, 14.058], [3.463, 2.753, 19.633], [1.594, 4.019, 16.334], [8.269, 8.004, 17.979]]}, "structure_after_r2SCAN": {"cell_angstrom": [10.5, 10.5, 29.0], "elements": "O Si O O Si O O O Si O O O Si Si O O Si O O Si Si Si O O O O O O O Si Si O O Si O Si Si O Si O O O O O O O Si O O Si O Si O Si O Si O O O Si O O O Si O O Si Si O O O O O O Hf O O Hf O Hf O Hf O O Hf O O O O O O Hf O O Hf Hf O O Hf O Hf O O O O O O Hf Hf Hf O Hf O Hf Hf O Hf O O O O Hf O O O Hf Hf O O Hf O O O Hf O O Hf O O O Hf O O O Pb O Pb Pb Pb O O O O Sc O O Pb Pb O Sc O", "tags": "11101001111001111000000001101101110011010000100011111010011010010000101122212222121121212211212111112211211111222112112211221221122212111222122111111111111111111", "positions_angstrom": [[0.863, 9.168, 11.639], [10.331, 10.355, 11.113], [5.968, 6.182, 8.974], [5.727, 4.44, 7.197], [4.06, 8.372, 11.439], [9.86, 3.636, 5.798], [4.069, 10.345, 7.536], [7.462, 7.868, 10.291], [1.606, 2.688, 13.384], [6.973, 3.991, 9.648], [5.487, 8.049, 12.14], [3.89, 1.062, 5.194], [5.192, 7.603, 5.982], [6.212, 1.175, 10.773], [0.955, 4.857, 9.909], [3.272, 5.696, 8.979], [1.69, 6.038, 9.076], [2.062, 2.992, 5.546], [9.553, 6.292, 5.956], [6.739, 4.906, 8.355], [4.602, 10.347, 5.991], [10.162, 10.208, 6.424], [0.714, 2.523, 7.734], [4.682, 3.587, 5.11], [3.867, 2.398, 7.452], [9.598, 0.402, 12.406], [0.988, 3.849, 12.392], [0.279, 1.008, 5.626], [9.029, 2.467, 9.088], [8.442, 8.612, 9.24], [3.622, 2.554, 5.833], [1.485, 7.442, 9.852], [4.934, 1.654, 11.661], [6.95, 8.651, 11.639], [6.201, 0.14, 6.159], [4.479, 6.776, 8.825], [1.333, 7.631, 11.436], [0.435, 1.081, 10.192], [4.22, 1.172, 8.478], [3.19, 1.194, 9.748], [7.399, 4.626, 5.222], [4.439, 8.884, 5.284], [8.222, 4.952, 7.669], [5.248, 6.187, 5.187], [5.706, 1.256, 9.2], [1.017, 6.368, 7.663], [5.783, 4.693, 5.605], [9.318, 7.638, 8.291], [0.343, 6.396, 11.936], [0.236, 4.818, 11.373], [3.626, 9.911, 11.612], [3.466, 1.007, 11.361], [2.38, 1.642, 12.365], [8.778, 4.847, 6.122], [6.635, 10.18, 11.19], [7.301, 9.563, 6.661], [8.658, 9.953, 5.882], [0.418, 2.025, 14.275], [2.829, 7.502, 12.098], [10.303, 7.266, 7.047], [7.495, 2.098, 11.176], [10.142, 0.188, 7.978], [4.367, 7.405, 7.352], [8.242, 3.227, 10.282], [7.586, 9.566, 8.264], [0.325, 8.695, 6.393], [10.347, 1.604, 8.745], [0.586, 2.57, 6.118], [9.216, 4.231, 11.131], [6.732, 8.081, 6.259], [9.345, 9.528, 10.169], [4.262, 7.975, 9.885], [8.582, 8.875, 21.71], [5.083, 6.152, 21.909], [1.584, 7.626, 23.295], [6.809, 7.45, 19.926], [3.325, 1.23, 23.719], [-0.17, -0.21, 22.189], [5.076, 3.623, 21.712], [-0.17, 5.039, 22.196], [-0.179, 7.616, 19.469], [5.085, 7.625, 23.299], [-0.183, 2.21, 19.81], [1.108, 2.156, 17.574], [6.831, -0.212, 22.196], [8.701, 7.442, 15.356], [6.829, 1.228, 23.724], [1.291, 10.015, 18.07], [-0.167, 8.921, 23.662], [1.581, 6.152, 21.907], [7.972, 8.398, 12.83], [8.665, 3.507, 19.689], [1.579, 0.902, 21.903], [5.441, 2.065, 17.906], [8.577, 2.375, 23.3], [1.665, 8.615, 19.511], [5.051, 4.683, 18.166], [8.615, -0.432, 18.018], [8.303, 3.727, 16.365], [2.534, 3.344, 14.528], [1.577, 2.374, 23.296], [6.836, 8.922, 23.672], [8.484, 4.846, 18.175], [7.828, 2.649, 14.812], [3.332, 6.482, 23.719], [5.969, 9.738, 17.645], [3.265, 4.744, 20.058], [5.064, 3.267, 19.616], [-0.206, 0.763, 18.421], [3.347, 6.015, 18.386], [-0.171, 1.227, 23.72], [3.331, 5.039, 22.194], [8.582, 6.152, 21.908], [6.934, 0.888, 18.487], [1.522, 3.459, 19.555], [8.58, 0.905, 21.907], [7.534, 8.879, 16.373], [3.618, 5.838, 16.17], [3.335, 8.924, 23.67], [-0.166, 6.479, 23.723], [6.917, 2.251, 19.973], [8.584, 8.616, 19.624], [5.088, 8.872, 21.714], [5.081, 0.901, 21.91], [6.8, 4.769, 20.058], [8.584, 7.626, 23.297], [6.83, 5.037, 22.197], [-0.137, 4.702, 20.075], [6.071, 8.07, 15.284], [3.33, -0.212, 22.193], [6.82, 3.67, 23.673], [1.587, 8.873, 21.709], [3.406, 7.445, 19.914], [5.077, 2.376, 23.298], [6.812, -0.447, 20.061], [8.526, 2.195, 17.81], [5.126, 8.636, 19.572], [8.571, 3.624, 21.715], [6.834, 6.478, 23.724], [1.577, 3.623, 21.713], [6.74, 6.005, 18.41], [-0.178, 3.67, 23.67], [3.326, 3.673, 23.67], [3.478, 9.973, 19.799], [3.31, 0.754, 17.791], [2.036, 7.477, 17.824], [-0.156, 6.453, 17.43], [3.894, 7.995, 15.911], [4.845, 4.031, 15.862], [1.792, 4.643, 17.873], [6.874, 5.175, 16.233], [10.059, 4.329, 15.852], [5.052, 7.27, 17.975], [9.037, 1.325, 14.084], [8.625, -0.272, 15.23], [10.21, -0.426, 20.09], [7.091, 6.461, 14.144], [9.891, 8.704, 14.03], [3.239, 2.288, 19.457], [1.305, 3.535, 16.162], [8.056, 7.56, 17.83]]}, "run_times": ["melt and quench of 2 cells with the learned potential PET-MAD, 64 runs (161 atoms): 2,574 to 8,389 s each on 4 vCPUs (AMD EPYC, Intel Xeon).", "r²SCAN relaxation, 128 runs (161 atoms): 114 to 1,259 s each on 16 vCPUs (AMD EPYC, Intel Xeon).", "HSE06 single point, 4 runs (161 atoms): 429 to 962 s each on 16 vCPUs (AMD EPYC, Intel Xeon)."]}